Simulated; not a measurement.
{"formula": "C10H11N3O5", "space_group": "P-1", "property": "refractive index and optical absorption", "method": {"name": "r²SCAN+rVV10 by independent particles, moved to HSE06's gap, without excitons, local fields, phonons or spin–orbit coupling", "program": "dft", "known_error": "In our tests on three crystals of molecules or rare-gas atoms the refractive index was 6 to 9% too high, partly because their relaxed cells are denser than the measured ones."}, "notes": ["Local fields, which are strong in a molecule or a molecular ion, would lower the index most along its bonds, and can halve the birefringence, though they hardly changed a carbonate's.", "The onsets rest on HSE06's gap, which is too narrow in such crystals, and leave out excitons, which lower a real edge and so take back much of that error, or reverse it. In our two tests, that gap lay 0.3 and 0.4 eV above the measured edge of absorption.", "Coordinates of k are in the reciprocal axes of the conventional cell.", "The remaining notes are on the crystal's structure and ground state.", "In a crystal of molecules, the gap in r²SCAN+rVV10 was typically 35 to 45% narrower than by G₀W₀ in our tests."], "structure": {"cell": {"a": 6.657, "b": 8.106, "c": 10.554, "alpha": 83.36, "beta": 77.17, "gamma": 70.43}, "sites": [["C", "2i", 0.0379, 0.3115, 0.2433], ["C", "2i", 0.1336, 0.1506, 0.1622], ["C", "2i", 0.1685, 0.1702, 0.0271], ["C", "2i", 0.1702, 0.4386, 0.2047], ["C", "2i", 0.1912, 0.9819, 0.2204], ["C", "2i", 0.1993, 0.5879, 0.7701], ["C", "2i", 0.1922, 0.6485, 0.5545], ["C", "2i", 0.2553, 0.0205, 0.9551], ["C", "2i", 0.2828, 0.8346, 0.1458], ["C", "2i", 0.3138, 0.8517, 0.0114], ["H", "2i", 0.0939, 0.5536, 0.2635], ["H", "2i", 0.1396, 0.2383, 0.429], ["H", "2i", 0.1314, 0.298, 0.9775], ["H", "2i", 0.1651, 0.9641, 0.3255], ["H", "2i", 0.181, 0.4792, 0.102], ["H", "2i", 0.3339, 0.374, 0.2238], ["H", "2i", 0.3319, 0.706, 0.1931], ["H", "2i", 0.3643, 0.188, 0.5856], ["H", "2i", 0.3809, 0.7386, 0.952], ["H", "2i", 0.4811, 0.4947, 0.6212], ["H", "2i", 0.5122, 0.1354, 0.4486], ["O", "2i", 0.2611, 0.1908, 0.7644], ["O", "2i", 0.2639, 0.5345, 0.8709], ["O", "2i", 0.2579, 0.6455, 0.4361], ["O", "2i", 0.3515, 0.9102, 0.7503], ["O", "2i", 0.3729, 0.2086, 0.4923], ["N", "2i", 0.0109, 0.2686, 0.3822], ["N", "2i", 0.2909, 0.0417, 0.8145], ["N", "2i", 0.3186, 0.5675, 0.6469]], "relaxed_in": "r²SCAN+rVV10", "starting_structure": "a measured one from the Crystallography Open Database"}, "values": {"refractive_index_at_long_wavelengths": 1.75, "electronic_permittivity": 3.08, "refractive_index_at_589_nm": 1.81, "refractive_index_at_589_nm_by_polarisation": {"at 8° from a": 1.56, "nearly perpendicular to the ac plane": 1.83, "perpendicular to the ab plane": 2.0}, "birefringence_at_long_wavelengths": 0.37, "birefringence_at_589_nm": 0.438, "abbe_number": 18, "onset_of_direct_absorption_at_1_per_μm_eV": 3.33, "onset_above_band_gap_eV": 0.07, "onset_of_direct_absorption_at_10_per_μm_eV": 3.96, "direct_absorption_at_589_nm_per_μm": 0, "efficiency_of_an_ideal_solar_cell_0.5_μm_thick_by_direct_absorption_percent": 2.0}, "ground_state": {"method": "r²SCAN+rVV10", "program": "dft", "energy_above_hull_meV_per_atom": 273, "magnetic_order": "none"}, "notes_on_the_results": {"notes": ["Every transition is moved up by 0.88 eV, which makes the least direct gap 3.27 eV, as in HSE06. That is also its band gap, to within 0.02 eV.", "The transition across r²SCAN+rVV10's least direct gap, at the zone-boundary point k = (0, 0.5, 0.5), is forbidden or nearly so: its Kane energy 2|p|²/m is under 0.01 eV. The first transition at that point whose mean Kane energy is 1 eV or more lies 2.04 eV higher.", "Some polarisation reaches 1 per μm at 3.31 eV, and at 4.21 eV all of them do, a spread of 0.90 eV. The first polarisation lies at 35° from b and the last at 9° from a, 64° apart.", "Up to 10 eV, the mean ε₂, smoothed by 0.1 eV, has 7 peaks, of which the lowest in energy and the most prominent are 0.48 at 3.5 eV, 2.2 at 4.4 eV, 3.4 at 5.6 eV and 3.5 at 6.5 eV.", "The remaining notes are on the crystal's structure and ground state.", "Its volume ends 8% smaller than in the measured structure from which it began. The calculation leaves out thermal and zero-point expansion."]}, "run_times": {"this_property": ["HSE06 single point with band energies (58 atoms, 18 k-points, bands at 7 k-points): 40 s on 32 vCPUs (Intel Xeon).", "r²SCAN+rVV10 single point with independent-particle optics (58 atoms, 48 k-points, 12-point k-mesh for the optics, 228 bands, k·p interpolation between the k-points): 23 s on 16 vCPUs (AMD EPYC).", "r²SCAN+rVV10 single point with independent-particle optics (58 atoms, 48 k-points, 1 k-point for the optics, 74 empty bands): 78 s on 16 vCPUs (Intel Xeon).", "Together these used 48 vCPU-minutes."]}}